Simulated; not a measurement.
{"material": "amorphous HfSiO₄ on monolayer MoS₂", "family": "amorphous insulators on monolayer channels", "design": {"channel": "MoS2", "host": "Hf", "guest": "Si", "share": 0.5, "nitrogen": 0}, "what": "one periodic stack of amorphous HfSiO₄ and monolayer MoS₂, with two interfaces", "formula": "Hf20Mo12H8O84S24Si20", "method": "A stack is periodic, with one perfect trigonal prismatic sheet of 12 formula units between the two faces of a film of the insulator. The film was melted and quenched alone by the learned potential PET-MAD, with every mass set to 25 u, and four hydrogens on each face, which extra anions balance (two H₂O in an oxide). Restraints kept it within 21 Å, the anions apart, and each hydrogen on an anion near its face. That potential, with D3's dispersion, laid the sheet on the film and set the stack's height. Then r²SCAN+rVV10 relaxed its atoms for up to about eight steps at Γ, and r²SCAN at one other k-point lined up the sheet and the film's middle by the potentials at their atoms. The insulator's edges are medians over 6 cells of the glass alone, which PET-MAD quenched and r²SCAN relaxed. They are from PBE0 with 1/ε∞ of exact exchange, in one snapshot of PET-MAD's zero-point and 300 K vibrations. The sheet is cut from the 2H crystal, as r²SCAN+rVV10 relaxes that. Its edges are the free sheet's in HSE06, each moved as spin–orbit coupling moves r²SCAN's. The code is our DFT code, but for the crystal, the spin–orbit shifts and the glass's ε∞, which are VASP's.", "check_against_measurements": {"summary": "This method failed its check, against 20 barriers for holes by photoemission on MoS₂ and WS₂ of one or more layers. A change of insulator was 1.31 eV off (root mean square), where 0.5 was allowed and predicting no change gives 1.28. The values were 1.0 eV off, and the worst, one each of TiO₂ and ZnO, 2.5 eV. Three changes of channel on silica were 0.95 eV off, against 0.57. Six conduction edges by internal photoemission were from 0.4 eV too low to 1.4 eV too high. These figures are from before hydrogen was tethered to the anions in the melt. The channel's gap, which the barrier for electrons subtracts, is unchecked, as are the density, the permittivity and the bonds.", "properties": {}}, "caveats": ["The barriers rest on the dipoles of the film's faces, which the potential and the assumed amount of hydrogen set, and the standard errors leave that out. The potential feels no long-range field, and nothing keeps a film unpolarised. So a stack's barriers are for the film's middle, between faces whose own can differ by 2 eV. An insulator that is grown on a sheet may meet it quite differently, and its screening of the sheet's gap isn't included.", "A stack has a gap if r²SCAN gives it over 0.3 eV at its one k-point. The others are averaged in, and the mean is unsound if they are the majority.", "By our own rule, a cell is partly crystallised if its cations' strongest Bragg peak is over half a perfect crystal's. Glassy ones have 0.15 to 0.4 of it, and some lie between.", "The hybrid's gaps of these glasses can miss those of real films by about 2 eV either way. Silica's is 9.9 eV against a measured 8.9 (Afanas'ev and Stesmans, 2000).", "The quick quench leaves defects in some films, such as molecules of water, or silicon with under four anions."], "against_photoemission": "This very pair wasn't compared. In the check's SiO₂ on monolayer MoS₂, the insulator's conduction edge over the channel's valence edge is 1.41 eV above one group's measured value. In the check's SiO₂ on multilayer MoS₂, the insulator's conduction edge over the channel's valence edge is 0.97 eV above one group's measured value. In the check's Hf₀.₆₄Al₀.₃₆O₁.₈₂ on multilayer MoS₂, the barrier for holes is 0.34 eV below one group's measured value. In the check's HfO₂ on multilayer MoS₂, the barrier for holes is 0.19 eV above the median of 2 series of measurements (whose values span 0.2 eV). This design may miss by another amount.", "this_stack": {"electron_barrier_ev": 2.792, "hole_barrier_ev": 2.68, "r2scan_gap_at_one_k_point_ev": 2.089}, "mean_of_all_stacks": {"electron_barrier_ev": 2.387, "hole_barrier_ev": 3.086, "percent_with_a_gap": 100.0}, "partly_crystallised": false, "strongest_bragg_peak_of_the_cations": 0.231, "closest_pair_across_without_hydrogen": {"atoms": "S–O", "angstrom": 2.96}, "hydrogens_on_no_anion": 0, "oxygens_with_two_or_more_hydrogens": 1, "silicons_with_under_four_anions": 0, "quench_ps": 13.8, "structure_from_learned_potential": {"lattice_angstrom": [[11.0, 0.0, 0.0], [-5.5, 9.526, 0.0], [0.0, 0.0, 26.726]], "sites_fractional": [["Mo", 0.1596, 0.6579, 0.0532], ["S", 0.8252, 0.3226, 0.9961], ["S", 0.8258, 0.324, 0.1122], ["Mo", 0.3254, 0.9907, 0.0535], ["S", 0.9909, 0.6557, 0.9957], ["S", 0.9929, 0.6588, 0.1114], ["Mo", 0.1588, 0.157, 0.0534], ["S", 0.8256, 0.8241, 0.9952], ["S", 0.8262, 0.8244, 0.1119], ["Mo", 0.3259, 0.4903, 0.0531], ["S", 0.9919, 0.1566, 0.9954], ["S", 0.9923, 0.1566, 0.1116], ["Mo", 0.4922, 0.8245, 0.0534], ["S", 0.159, 0.4902, 0.9952], ["S", 0.1597, 0.4909, 0.1109], ["Mo", 0.492, 0.3244, 0.0543], ["S", 0.1597, 0.9915, 0.9954], ["S", 0.1592, 0.9913, 0.1116], ["Mo", 0.6597, 0.6579, 0.0537], ["S", 0.326, 0.3236, 0.9952], ["S", 0.3239, 0.3237, 0.1114], ["Mo", 0.8251, 0.99, 0.0536], ["S", 0.4929, 0.6577, 0.9954], ["S", 0.4923, 0.6578, 0.1114], ["Mo", 0.6586, 0.1562, 0.0541], ["S", 0.3259, 0.8248, 0.9951], ["S", 0.3255, 0.8243, 0.1114], ["Mo", 0.8253, 0.4901, 0.054], ["S", 0.493, 0.1588, 0.9961], ["S", 0.4916, 0.1572, 0.1122], ["Mo", 0.9925, 0.8248, 0.0532], ["S", 0.6592, 0.4903, 0.9962], ["S", 0.6597, 0.492, 0.1122], ["Mo", 0.9922, 0.3229, 0.0536], ["S", 0.659, 0.9909, 0.9955], ["S", 0.6586, 0.9897, 0.1119], ["Si", 0.2422, 0.9068, 0.6796], ["Si", 0.7098, 0.6895, 0.4594], ["O", 0.1271, 0.9044, 0.7188], ["Hf", 0.3853, 0.2579, 0.6792], ["O", 0.5759, 0.06, 0.7918], ["O", 0.0903, 0.2889, 0.4094], ["O", 0.8264, 0.3969, 0.5014], ["Si", 0.7645, 0.7427, 0.6254], ["O", 0.643, 0.6579, 0.7966], ["Hf", 0.1335, 0.9056, 0.5826], ["O", 0.3239, 0.3215, 0.5157], ["Hf", 0.7078, 0.8879, 0.7324], ["O", 0.646, 0.789, 0.8852], ["Hf", 0.0266, 0.9001, 0.4545], ["O", 0.344, 0.5182, 0.8252], ["Hf", 0.7128, 0.9345, 0.5384], ["O", 0.8343, 0.016, 0.5947], ["O", 0.3028, 0.0471, 0.6452], ["O", 0.5469, 0.1337, 0.881], ["O", 0.8568, 0.7576, 0.858], ["O", 0.3895, 0.8289, 0.4576], ["O", 0.8111, 0.4944, 0.3736], ["O", 0.7668, 0.847, 0.4817], ["Hf", 0.2424, 0.2746, 0.4391], ["Hf", 0.9086, 0.129, 0.4205], ["O", 0.4274, 0.4092, 0.7267], ["O", 0.6366, 0.263, 0.3354], ["O", 0.8012, 0.4543, 0.8937], ["O", 0.1563, 0.0823, 0.7863], ["O", 0.0949, 0.5782, 0.2143], ["O", 0.9555, 0.4492, 0.2946], ["Hf", 0.2954, 0.6637, 0.8246], ["O", 0.4049, 0.1488, 0.7418], ["O", 0.9254, 0.5784, 0.7934], ["O", 0.2502, 0.8225, 0.5516], ["Si", 0.7375, 0.227, 0.5092], ["O", 0.0534, 0.8415, 0.3636], ["O", 0.2768, 0.0113, 0.3108], ["Si", 0.2477, 0.7925, 0.429], ["Hf", 0.9281, 0.3615, 0.6047], ["O", 0.4785, 0.3654, 0.2067], ["O", 0.4519, 0.5565, 0.3305], ["O", 0.5768, 0.1602, 0.4924], ["O", 0.1056, 0.6447, 0.4404], ["Hf", 0.9661, 0.6229, 0.8649], ["Si", 0.3622, 0.7458, 0.7149], ["O", 0.5296, 0.917, 0.5485], ["Hf", 0.508, 0.5283, 0.5605], ["O", 0.9095, 0.9435, 0.3937], ["Si", 0.6523, 0.4117, 0.3509], ["O", 0.3235, 0.9919, 0.824], ["O", 0.0799, 0.8163, 0.8948], ["O", 0.129, 0.7358, 0.288], ["O", 0.7569, 0.5412, 0.7169], ["O", 0.237, 0.6696, 0.7555], ["O", 0.5924, 0.3011, 0.6696], ["Si", 0.292, 0.2111, 0.5604], ["O", 0.642, 0.6445, 0.2355], ["O", 0.137, 0.1157, 0.5872], ["O", 0.8278, 0.1236, 0.3536], ["O", 0.0665, 0.0524, 0.312], ["O", 0.7625, 0.2147, 0.5685], ["O", 0.6507, 0.4113, 0.8032], ["O", 0.3255, 0.2759, 0.2921], ["O", 0.3374, 0.6731, 0.6611], ["O", 0.0042, 0.2695, 0.6454], ["Si", 0.9571, 0.9086, 0.3407], ["Si", 0.7301, 0.7838, 0.836], ["O", 0.1288, 0.5964, 0.8651], ["O", 0.5376, 0.4129, 0.3874], ["O", 0.9352, 0.8416, 0.6218], ["Hf", 0.6071, 0.3375, 0.8733], ["O", 0.2599, 0.1651, 0.3842], ["Si", 0.1887, 0.8523, 0.3312], ["Si", 0.7633, 0.6502, 0.2696], ["Si", 0.7871, 0.4681, 0.7648], ["O", 0.5395, 0.4754, 0.8838], ["Si", 0.2387, 0.1359, 0.3242], ["Hf", 0.4106, 0.9718, 0.5084], ["O", 0.2751, 0.8116, 0.3694], ["O", 0.6558, 0.5006, 0.3009], ["O", 0.7748, 0.3229, 0.7453], ["O", 0.3639, 0.4775, 0.4257], ["Si", 0.0093, 0.5915, 0.2629], ["Si", 0.4754, 0.0071, 0.8405], ["O", 0.6975, 0.0452, 0.7009], ["O", 0.437, 0.85, 0.8562], ["O", 0.4004, 0.3275, 0.6032], ["O", 0.8389, 0.7894, 0.3052], ["Hf", 0.4595, 0.4718, 0.2638], ["O", 0.0941, 0.5144, 0.5752], ["Si", 0.4893, 0.5361, 0.3864], ["O", 0.8821, 0.3292, 0.4149], ["O", 0.1625, 0.7814, 0.639], ["O", 0.3368, 0.5491, 0.2237], ["Hf", 0.4763, 0.4669, 0.7978], ["O", 0.6106, 0.5646, 0.4979], ["O", 0.7066, 0.7728, 0.6756], ["Si", 0.3185, 0.1198, 0.796], ["O", 0.8539, 0.6812, 0.4488], ["Si", 0.723, 0.4642, 0.663], ["O", 0.6701, 0.7415, 0.577], ["O", 0.6873, 0.5609, 0.6236], ["O", 0.8573, 0.4621, 0.6425], ["O", 0.7871, 0.9221, 0.8019], ["O", 0.1735, 0.1598, 0.6916], ["O", 0.063, 0.0925, 0.4683], ["O", 0.6278, 0.6756, 0.4077], ["O", 0.3842, 0.5998, 0.5615], ["Hf", 0.904, 0.5151, 0.441], ["Si", 0.0913, 0.0283, 0.7312], ["Hf", 0.8321, 0.301, 0.3436], ["O", 0.8826, 0.6203, 0.2461], ["O", 0.397, 0.2606, 0.8291], ["O", 0.3129, 0.0805, 0.5438], ["Hf", 0.6071, 0.1457, 0.7262], ["O", 0.2222, 0.9196, 0.4516], ["Hf", 0.2709, 0.6774, 0.592], ["O", 0.5003, 0.773, 0.7447], ["O", 0.0161, 0.8472, 0.5242], ["O", 0.7923, 0.1178, 0.4861], ["O", 0.9354, 0.993, 0.7141], ["Hf", 0.9893, 0.088, 0.6408], ["O", 0.3764, 0.9038, 0.7049], ["H", 0.0388, 0.5018, 0.192], ["H", 0.2516, 0.556, 0.2281], ["H", 0.3809, 0.5966, 0.1927], ["H", 0.4245, 0.2648, 0.2077], ["H", 0.9373, 0.8382, 0.8736], ["H", 0.5856, 0.8288, 0.8796], ["H", 0.4699, 0.4784, 0.9045], ["H", 0.1793, 0.8611, 0.9002]]}, "structure_after_r2scan": {"lattice_angstrom": [[11.0, 0.0, 0.0], [-5.5, 9.526, 0.0], [0.0, 0.0, 26.726]], "sites_fractional": [["Mo", 0.1238, 0.589, 0.048], ["S", 0.7888, 0.2535, 0.9887], ["S", 0.7898, 0.2568, 0.1058], ["Mo", 0.2886, 0.9213, 0.0492], ["S", 0.9599, 0.5921, 0.9895], ["S", 0.9551, 0.5873, 0.106], ["Mo", 0.1223, 0.0888, 0.0484], ["S", 0.7908, 0.756, 0.9887], ["S", 0.7874, 0.7538, 0.1058], ["Mo", 0.2889, 0.421, 0.0474], ["S", 0.9559, 0.0877, 0.9892], ["S", 0.9542, 0.088, 0.1061], ["Mo", 0.4559, 0.7558, 0.0477], ["S", 0.1225, 0.422, 0.9891], ["S", 0.1222, 0.4208, 0.106], ["Mo", 0.4552, 0.2543, 0.0477], ["S", 0.1238, 0.9234, 0.9908], ["S", 0.1214, 0.9221, 0.1074], ["Mo", 0.6233, 0.588, 0.0465], ["S", 0.2881, 0.2538, 0.9891], ["S", 0.2895, 0.2555, 0.1063], ["Mo", 0.7885, 0.9211, 0.0475], ["S", 0.4547, 0.5885, 0.989], ["S", 0.4571, 0.588, 0.1053], ["Mo", 0.6224, 0.0888, 0.0481], ["S", 0.2892, 0.7566, 0.9896], ["S", 0.2898, 0.7541, 0.1069], ["Mo", 0.7902, 0.4218, 0.0464], ["S", 0.453, 0.0852, 0.9904], ["S", 0.4564, 0.0898, 0.107], ["Mo", 0.9561, 0.756, 0.0482], ["S", 0.6211, 0.4182, 0.9878], ["S", 0.6245, 0.4224, 0.1048], ["Mo", 0.9553, 0.2547, 0.0474], ["S", 0.6219, 0.923, 0.9894], ["S", 0.6227, 0.9218, 0.1062], ["Si", 0.2566, 0.9466, 0.6823], ["Si", 0.7006, 0.71, 0.4624], ["O", 0.1402, 0.9457, 0.7204], ["Hf", 0.3961, 0.2934, 0.6771], ["O", 0.5879, 0.1063, 0.7942], ["O", 0.0342, 0.2616, 0.4089], ["O", 0.8469, 0.4216, 0.5186], ["Si", 0.7733, 0.7753, 0.6282], ["O", 0.668, 0.7077, 0.7901], ["Hf", 0.136, 0.931, 0.5865], ["O", 0.2816, 0.3199, 0.5099], ["Hf", 0.7215, 0.9159, 0.7368], ["O", 0.6489, 0.8094, 0.8826], ["Hf", 0.0437, 0.9, 0.4548], ["O", 0.3709, 0.5614, 0.8208], ["Hf", 0.7154, 0.9733, 0.5475], ["O", 0.8346, 0.0202, 0.6061], ["O", 0.3121, 0.0828, 0.6461], ["O", 0.5597, 0.179, 0.8839], ["O", 0.8657, 0.7815, 0.8579], ["O", 0.3999, 0.8414, 0.4692], ["O", 0.8291, 0.5326, 0.3842], ["O", 0.7477, 0.8712, 0.4808], ["Hf", 0.2099, 0.2775, 0.4358], ["Hf", 0.8722, 0.0638, 0.4269], ["O", 0.4472, 0.4496, 0.723], ["O", 0.6763, 0.2781, 0.3521], ["O", 0.8235, 0.4856, 0.8899], ["O", 0.1715, 0.1262, 0.7872], ["O", 0.1133, 0.5505, 0.2258], ["O", 0.982, 0.4506, 0.3126], ["Hf", 0.3241, 0.7079, 0.8231], ["O", 0.4141, 0.1864, 0.7411], ["O", 0.9467, 0.6068, 0.7894], ["O", 0.2587, 0.8585, 0.5549], ["Si", 0.7565, 0.2466, 0.5066], ["O", 0.0669, 0.8319, 0.3677], ["O", 0.2931, 0.0077, 0.3198], ["Si", 0.2643, 0.8067, 0.4373], ["Hf", 0.9372, 0.4054, 0.5923], ["O", 0.4749, 0.337, 0.2056], ["O", 0.4716, 0.5536, 0.3263], ["O", 0.5937, 0.1886, 0.4947], ["O", 0.1066, 0.6758, 0.4505], ["Hf", 0.9902, 0.6497, 0.8602], ["Si", 0.3789, 0.7903, 0.7177], ["O", 0.5253, 0.9381, 0.5593], ["Hf", 0.5216, 0.5649, 0.5672], ["O", 0.9043, 0.9132, 0.3921], ["Si", 0.6783, 0.4236, 0.3598], ["O", 0.3374, 0.0375, 0.8263], ["O", 0.1008, 0.8499, 0.8833], ["O", 0.1514, 0.7308, 0.2936], ["O", 0.7756, 0.5715, 0.714], ["O", 0.2494, 0.7143, 0.7566], ["O", 0.5994, 0.3292, 0.6679], ["Si", 0.2831, 0.2342, 0.5578], ["O", 0.6636, 0.6168, 0.2332], ["O", 0.1336, 0.1367, 0.5884], ["O", 0.7925, 0.0992, 0.3675], ["O", 0.0737, 0.0337, 0.3126], ["O", 0.7811, 0.2067, 0.5647], ["O", 0.6717, 0.4517, 0.8011], ["O", 0.3351, 0.2641, 0.2948], ["O", 0.3646, 0.72, 0.6641], ["O", 0.0087, 0.3119, 0.6365], ["Si", 0.9662, 0.8879, 0.3407], ["Si", 0.7487, 0.8189, 0.8357], ["O", 0.1533, 0.626, 0.8621], ["O", 0.5502, 0.4197, 0.3904], ["O", 0.9412, 0.8492, 0.6229], ["Hf", 0.627, 0.3831, 0.8733], ["O", 0.2465, 0.1643, 0.387], ["Si", 0.2068, 0.8457, 0.3374], ["Si", 0.7811, 0.6263, 0.2703], ["Si", 0.8044, 0.498, 0.7622], ["O", 0.5708, 0.5293, 0.8786], ["Si", 0.2446, 0.1275, 0.3278], ["Hf", 0.4186, 0.0033, 0.5127], ["O", 0.2897, 0.8059, 0.3778], ["O", 0.6723, 0.4839, 0.3038], ["O", 0.7871, 0.3515, 0.7423], ["O", 0.3481, 0.4693, 0.4153], ["Si", 0.0325, 0.5771, 0.2731], ["Si", 0.4897, 0.0521, 0.8435], ["O", 0.7046, 0.0695, 0.7045], ["O", 0.4533, 0.8952, 0.8585], ["O", 0.396, 0.3544, 0.5989], ["O", 0.8546, 0.7695, 0.3039], ["Hf", 0.4769, 0.4541, 0.263], ["O", 0.1169, 0.5652, 0.5761], ["Si", 0.4924, 0.5335, 0.3843], ["O", 0.8656, 0.3522, 0.4349], ["O", 0.1807, 0.8171, 0.6433], ["O", 0.3457, 0.5188, 0.2233], ["Hf", 0.502, 0.5105, 0.7935], ["O", 0.6017, 0.5859, 0.5014], ["O", 0.7164, 0.7999, 0.6797], ["Si", 0.3345, 0.1644, 0.796], ["O", 0.8467, 0.7001, 0.4585], ["Si", 0.7297, 0.4916, 0.6609], ["O", 0.6781, 0.7733, 0.5796], ["O", 0.6849, 0.5884, 0.6254], ["O", 0.8562, 0.4882, 0.6337], ["O", 0.8085, 0.9649, 0.806], ["O", 0.1846, 0.2002, 0.6922], ["O", 0.0501, 0.0789, 0.466], ["O", 0.6171, 0.6787, 0.4099], ["O", 0.392, 0.6271, 0.5655], ["Hf", 0.9051, 0.5439, 0.4532], ["Si", 0.1038, 0.0694, 0.7325], ["Hf", 0.8647, 0.3013, 0.3639], ["O", 0.9039, 0.5959, 0.2512], ["O", 0.4185, 0.3078, 0.8272], ["O", 0.3176, 0.1105, 0.5439], ["Hf", 0.615, 0.1737, 0.7263], ["O", 0.2494, 0.9457, 0.4534], ["Hf", 0.2965, 0.7248, 0.5948], ["O", 0.5108, 0.8156, 0.7519], ["O", 0.0302, 0.8629, 0.5251], ["O", 0.7889, 0.1204, 0.4849], ["O", 0.9471, 0.0328, 0.716], ["Hf", 0.0013, 0.1375, 0.6437], ["O", 0.3951, 0.9495, 0.7072], ["H", 0.0561, 0.4979, 0.1978], ["H", 0.2641, 0.5309, 0.2304], ["H", 0.3691, 0.5413, 0.1881], ["H", 0.4134, 0.2372, 0.2054], ["H", 0.957, 0.8592, 0.8696], ["H", 0.6014, 0.8636, 0.8787], ["H", 0.5338, 0.5742, 0.8996], ["H", 0.1949, 0.9188, 0.8734]]}, "definitions": "The barrier for holes is the channel's valence edge less the insulator's, and that for electrons is the insulator's conduction edge less the channel's. By our own rule, the glass's valence edge passes over one filled level for every 20 anions, which in oxides usually puts it 0.2 to 0.7 eV under the highest, and with nitrogen can put it further. Its conduction edge passes over up to as many empty levels that are spread over fewer than ten atoms.", "run_times": ["r²SCAN and HSE06 on the channel in our DFT code, 2 runs (3 to 12 atoms): 8 to 30 s each on 16 vCPUs (AMD EPYC, Intel Xeon).", "melt, quench and vibrations of the glass with PET-MAD, 6 runs (108 atoms): 848 to 2,033 s each on 4 vCPUs (AMD EPYC, Intel Xeon).", "r²SCAN relaxation of the glass in our DFT code, 6 runs (108 atoms): 125 to 521 s each on 16 vCPUs (AMD EPYC, Intel Xeon).", "levels of the glass in our DFT code, once with HSE06 and twice with dielectric-dependent PBE0, 6 runs (108 atoms): 339 to 556 s each on 16 vCPUs (AMD EPYC).", "melt and quench of the film with PET-MAD, 16 runs (132 atoms): 2,265 to 6,632 s each on 4 vCPUs (AMD EPYC).", "relaxation of the sheet on the film with PET-MAD and D3, 16 runs (168 atoms): 445 to 713 s each on 4 vCPUs (AMD EPYC).", "r²SCAN+rVV10 relaxation of the stack in our DFT code, 16 runs (168 atoms): 83 to 135 s each on 16 vCPUs (AMD EPYC, Intel Xeon)."]}